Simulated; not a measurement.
{"material": "bilayer AsSe₂", "family": "van der Waals bilayers", "design": {"layer": "AsSe2"}, "method": "The DFT code. r²SCAN+rVV10 with PAW at 500 eV (700 eV for the lattice) and 0.1 eV of Gaussian smearing, on two layers in about 14 Å or more of vacuum. The lattice and atoms are relaxed, and again with the layers pressed up to 1.2 Å closer, and the lower minimum is kept. Then one layer is moved in steps of 0.1 to 0.25 Å, and the planes of atoms are nudged. Band gaps are found on a k-mesh, where any spin–orbit shift is r²SCAN's, and any shift to HSE06 is interpolated from a mesh that may be coarser.", "check_against_measurements": {"summary": "Against the shear modes of few-layer graphene, hBN and 18 stacks of chalcogenides, measured by Raman scattering or pump and probe, the mean shear stiffness was 38% off in a change between two of them, and it met the check's bar only without Bi₂Te₃ (Zhao et al., 2014), which had been set aside beforehand. It was too low in every case, and by 26 to 62% in the tellurides, among them MnBi₂Te₄ (Bartram et al., 2022), the only magnet or ternary, and one crystal's softer direction was threefold off (Froehlicher et al., 2017). Against breathing modes the normal stiffness was too low in 17 of 20 crystals, and most of its error is from Bi₂Te₃ and MnBi₂Te₄, whose measurements others contradict. The gap was 0.15 Å wider on average than 26 bulk crystals' (Crystallography Open Database), or 0.08 Å without the four whose outermost atoms are pnictogens. The work of separation missed its bar, and at 0.19 J/m² off in a change did no better than predicting none.", "properties": {"shear stiffness": {"bar": "met", "least_change_taken_as_resolved": "40%"}, "normal stiffness": {"bar": "missed, with an error in a change of 76% on all 20 crystals, against a bar of 28%, and 104% for predicting no change", "least_change_taken_as_resolved": "80%"}, "gap between the layers": {"bar": "missed, with an error in a change of 0.33 Å, against a bar of 0.15, and 0.64 for predicting no change", "least_change_taken_as_resolved": "0.35 Å"}}, "failed": {"work of separation": "an error in a change of 0.19 J/m², against a bar of 0.10 and 0.19 for predicting no change"}}, "no_result": "The stack is not at a minimum: its energy falls as some of its planes move.", "run_times": ["r²SCAN+rVV10 relaxation of the lattice in the DFT code, 2 runs (12 atoms): 995 to 1,251 s each on 16 vCPUs (Intel Xeon).", "r²SCAN+rVV10 relaxation (12 atoms): 27 s on 16 vCPUs (AMD EPYC).", "r²SCAN+rVV10 relaxation, 2 runs (6 atoms): 232 to 275 s each on 4 vCPUs (Intel Xeon).", "r²SCAN+rVV10 single points, 7 runs (12 atoms): 99 to 669 s each on 16 vCPUs (AMD EPYC, Intel Xeon)."]}